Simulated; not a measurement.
{"formula": "LiEuF4", "space_group": "I4_1/a", "property": "band gap", "method": {"name": "HSE06, without phonons or spin–orbit coupling", "program": "dft", "known_error": "We have no test on trivalent europium, whose empty 4f level may set the gap, and in our tests on three chalcogenides of divalent europium, whose gaps start from 4f levels, HSE06 was 1 to 1.5 eV narrower than the measured gap."}, "notes": ["HSE06 with spin–orbit coupling isn't set up here for magnets.", "Spin–orbit coupling, which is left out, splits a partly filled f shell, and may change this gap markedly.", "Coordinates of k are in the reciprocal axes of the conventional cell.", "The remaining notes are on the crystal's structure and ground state.", "r²SCAN puts Eu's filled 4f levels too high, which narrows the gap of a compound of divalent Eu or closes it, and its volume can be 5% too small. It also binds trivalent Eu too weakly, by about 0.6 eV for each Eu atom beyond its usual error, in our test against measurement.", "r²SCAN can choose the wrong magnetic order, or give one to a crystal that really has none."], "caution": "The crystal's structure or ground state is in some doubt; see the notes after the results.", "values": {"band_gap_eV": 5.43, "gap_type": "direct", "valence_top_at": "Γ", "conduction_bottom_at": "Γ", "least_direct_gap_eV": 5.43, "band_gap_with_spin_orbit_eV": null}, "structure": {"origin_choice": 2, "cell": {"a": 5.213, "c": 11.031}, "sites": [["Li", "4a", 0, 0.25, 0.125], ["Eu", "4b", 0, 0.25, 0.625], ["F", "16f", 0.164, 0.0239, 0.7921]], "relaxed_in": "r²SCAN", "starting_structure": "a guess, made by putting other elements into another crystal's structure, and relaxing or resizing it with learned potentials"}, "ground_state": {"method": "r²SCAN", "program": "dft", "energy_above_hull_meV_per_atom": 0, "band_gap_eV": 1.07, "magnetic_order": "antiferromagnetic"}, "notes_on_the_results": {"notes": ["The conduction bands are as low at the zone-boundary point k = (0.5, 0.5, 0.5), to within 0.01 eV.", "The remaining notes are on the crystal's structure and ground state.", "Its Eu has a moment of about 6 μB, which marks it as trivalent, or nearly so. The real trivalent ion has no moment in its ground state, since its orbital moment, which is left out here, cancels its spin. r²SCAN also puts its one empty majority-spin 4f level at or just above the Fermi level, which closes any real gap or makes it far too narrow."]}, "run_times": {"this_property": ["HSE06 single point with band energies (12 atoms, 4×4×4 k-mesh, bands at 2 k-points, spin-polarised): 49 s on 16 vCPUs (Intel Xeon)."]}}